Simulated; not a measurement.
{"formula": "La3Ni2In4", "space_group": "C2/m", "property": "electric field gradients and quadrupole couplings", "method": {"name": "r²SCAN", "program": "our DFT code", "known_error": "In our tests on 74 crystals, 83 quadrupole couplings of various elements lay typically 10% from the measured ones, and within 25% four times in five, though small ones can be far off."}, "notes": ["The gradients are for atoms at rest. Vzz is the tensor's principal value of largest size. A coupling is the size of eQVzz/h, for the isotope's tabulated quadrupole moment Q (Stone, IAEA, INDC(NDS)-0833, 2021). A site's number counts its element's sites in the structure's order.", "Spin–orbit coupling is left out, which can move the gradients at and beside In. In our tests it moved some heavy elements' by next to nothing, and Bi's in Bi₂Se₃ by over half.", "The gradient at Ni is less sure than the known error says. In our repeats of gradients over 0.3 × 10²¹ V/m² that passed our other checks, our DFT code's and VASP's sizes differed by over a quarter at 17 of 48 sites of Ni and 12 of 44 of Ir, against 4% of all others."], "caution": "Some of these results are doubtful; see the notes after them.", "values": {"sites": {"La1": {"Vzz_1e21_V_per_m2": -6.74, "asymmetry": 0.82, "isotope": "139La", "quadrupole_coupling_size_MHz": 33.6, "highest_NQR_line_MHz": 6.67}, "La2": {"Vzz_1e21_V_per_m2": 7.81, "asymmetry": 0.58, "isotope": "139La", "quadrupole_coupling_size_MHz": 38.9, "highest_NQR_line_MHz": 8.04}, "Ni": {"Vzz_1e21_V_per_m2": 7.39, "asymmetry": 0.17, "isotope": "61Ni", "quadrupole_coupling_size_MHz": 28.9, "highest_NQR_line_MHz": 14.5}, "In1": {"Vzz_1e21_V_per_m2": 7.27, "asymmetry": 0.7, "Vzz_axis": "at 89° to its shortest bond (to Ni)", "isotope": "115In", "quadrupole_coupling_size_MHz": 136, "highest_NQR_line_MHz": 21.7}, "In2": {"Vzz_1e21_V_per_m2": 8.73, "asymmetry": 0.61, "Vzz_axis": "at 87° to its shortest bond (to Ni)", "isotope": "115In", "quadrupole_coupling_size_MHz": 163, "highest_NQR_line_MHz": 26.3}}}, "structure": {"cell": {"a": 11.604, "b": 4.591, "c": 9.215, "beta": 112.53}, "sites": [["La", "2a", 0, 0, 0], ["La", "4i", 0.3147, 0, 0.3719], ["Ni", "4i", 0.3947, 0, 0.7263], ["In", "4i", 0.0186, 0, 0.3501], ["In", "4i", 0.2584, 0, 0.9061]], "relaxed_in": "r²SCAN", "starting_structure": "a calculated one from the Alexandria database"}, "ground_state": {"method": "r²SCAN", "program": "our DFT code", "energy_above_hull_meV_per_atom": 62, "magnetic_order": "none"}, "notes_on_the_results": {"notes": ["By Löwdin's projections, In1's p orbital along the axis of Vzz holds 0.73 electrons, and the two across it 0.84 each on average; In2's p orbital along the axis of Vzz holds 0.69 electrons, and the two across it 0.80 each on average. These counts move charge from anions to cations, so they compare only between sites with like neighbours, and to about 0.03 electron. In our tests an imbalance of under 0.2 electron followed the gradient poorly.", "At La1, La2 and Ni, a coarser mesh of k-points may change the gradient by up to a quarter, or by 0.04 × 10²¹ V/m² where it is small.", "Where the asymmetry is near 1, Vzz's sign and axis say little."]}, "run_times": {"this_property": ["Our DFT code, r²SCAN single point with electric field gradients, 2 runs (9 atoms): 24 s (864 k-points) and 49 s (1,944 k-points) on 16 vCPUs (AMD EPYC).", "Our DFT code, r²SCAN single point (9 atoms, 480 k-points): 25 s on 16 vCPUs (AMD EPYC).", "Together these used 26 vCPU-minutes."]}}